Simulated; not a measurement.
{"formula": "CaAl4O7", "space_group": "C2/c", "property": "relaxed structure and ground state", "method": {"name": "revPBE+D3", "program": "dft", "in_general": "The crystal is relaxed with density functional theory in a plane-wave PAW code, using revPBE+D3, with spin. That is revPBE, a GGA functional, with the D3(BJ) correction for dispersion forces. DFT starts from a learned potential's guess (PET-MAD or PET-OMat) where that lies near the starting structure, and from the starting structure too where the guess goes far. A few collinear magnetic orders are tried wherever a moment survives, and the relaxation keeps the starting symmetry unless such an order lowers it. All this is at 0 K, for perfectly ordered crystals, without zero-point energy, spin–orbit coupling or a Hubbard U."}, "structure": {"cell": {"a": 12.827, "b": 8.911, "c": 5.463, "beta": 105.68}, "sites": [["Ca", "4e", 0, 0.2008, 0.25], ["Al", "8f", 0.1213, 0.439, 0.746], ["Al", "8f", 0.1624, 0.0858, 0.8066], ["O", "4e", 0, 0.4688, 0.25], ["O", "8f", 0.1158, 0.0582, 0.0787], ["O", "8f", 0.1187, 0.2537, 0.6465], ["O", "8f", 0.1927, 0.4408, 0.0819]], "relaxed_in": "revPBE+D3", "starting_structure": "a measured one from the Crystallography Open Database", "before_relaxation": {"space_group": "C2/c", "cell": {"a": 12.886, "b": 8.883, "c": 5.442, "beta": 106.9}, "sites": [["Ca", "4e", 0, 0.1894, 0.25], ["Al", "8f", 0.1212, 0.4414, 0.7419], ["Al", "8f", 0.163, 0.0854, 0.8076], ["O", "4e", 0, 0.4714, 0.25], ["O", "8f", 0.1155, 0.0514, 0.0653], ["O", "8f", 0.1183, 0.2535, 0.6483], ["O", "8f", 0.1952, 0.443, 0.0829]]}}, "values": {"volume_Å3_per_atom": 12.53, "density_g_per_cm3": 2.87, "formation_energy_eV_per_atom": -2.969, "band_gap_eV": 4.22, "least_direct_gap_eV": 4.22, "magnetic_order": "none"}, "measured": ["Measured at 295 K: a = 12.886 Å, b = 8.883 Å, c = 5.442 Å and β = 106.90° (Personal communication to COD, 2012; COD 3500014). The relaxed volume is 0.9% larger. In the measured cell, the relaxed fractional coordinates put every atom within 0.11 Å of its measured place."], "notes_on_the_results": {"notes": ["Relaxed CaAl₄O₇: space group C2/c, 24 atoms in the primitive cell, 12.53 Å³ per atom, 2.87 g/cm³", "Neighbours: Ca has 5 O (4 at 2.33 and 1 at 2.39 Å) [distorted CaO₅ trigonal bipyramid; 2 more O at 3.05 Å]. Al1 and Al2 have 4 O at 1.74 to 1.82 Å [AlO₄ tetrahedron, angles 101 to 120°]. O1, O2 and O3 have 2 Al at 1.74 to 1.78 Å (124 to 133° apart) and 1 Ca at 2.33 to 2.39 Å. O4 has 3 Al (1 at 1.80, 1 at 1.81 and 1 at 1.82 Å). The shortest Al–Al distance is 2.94 Å and Ca–Al 3.26 Å.", "Formation energy: −2.969 eV per atom, from fcc Ca (space group Fm-3m), fcc Al (space group Fm-3m) and O₂ molecules.", "Magnetism: no moments survive from a start with parallel spins.", "Band gap (revPBE+D3): 4.22 eV, direct, at Γ."]}, "run_times": {"this_calculation": ["revPBE+D3 single point (24 atoms, 36 k-points, spin-polarised): 14 s on 4 vCPUs (AMD EPYC).", "revPBE+D3 single point (24 atoms, 135 k-points): 5 s on 16 vCPUs (AMD EPYC).", "revPBE+D3 relaxation (24 atoms, 36 k-points, 6 steps): 5 s on 16 vCPUs (AMD EPYC).", "revPBE+D3 single point with band energies (24 atoms, 36 k-points, bands at 78 k-points): 7 s on 16 vCPUs (AMD EPYC).", "revPBE+D3 single point with band energies (24 atoms, 36 k-points, bands at 5 k-points): 7 s on 4 vCPUs (AMD EPYC).", "s-dftd3, D3 dispersion energies at several volumes (24 atoms): 1 s on 4 vCPUs (Intel Xeon).", "Together these used 6.0 vCPU-minutes."]}}